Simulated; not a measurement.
{"formula": "Na2Cr2AsSe6", "space_group": "C2/m", "property": "band gap", "method": {"name": "HSE06, without phonons or spin–orbit coupling", "program": "dft", "known_error": "In our tests on 44 magnetic insulators of 3d metals, HSE06 missed the measured gap, mostly an edge of absorption, by 0.7 eV on average, and was usually too wide."}, "notes": ["The least direct gap is taken within one spin.", "HSE06's band edges were sought on its k-mesh, at points where the ground state's bands lie at or near their edges, and where its own levels pointed to a narrower gap. So a place that symmetry doesn't fix is usually taken from those bands, and is only rough.", "HSE06 can open a false gap in a magnetic chalcogenide, pnictide or intermetallic compound of V, Cr, Fe, Co or Ni that is really a metal, or make a real gap far too wide: in one of our tests three times the measured one.", "Coordinates of k are in the reciprocal axes of the conventional cell.", "The remaining notes are on the crystal's structure and ground state.", "r²SCAN can choose the wrong magnetic order, or give one to a crystal that really has none."], "caution": "The crystal's structure or ground state is in some doubt; see the notes after the results.", "structure": {"cell": {"a": 6.439, "b": 11.205, "c": 7.258, "beta": 106.61}, "sites": [["Na", "4g", 0, 0.1628, 0], ["Cr", "4h", 0, 0.3325, 0.5], ["As", "2c", 0, 0, 0.5], ["Se", "4i", 0.2772, 0, 0.2989], ["Se", "8j", 0.2354, 0.1713, 0.7005]], "relaxed_in": "r²SCAN", "starting_structure": "a calculated one from the Alexandria database"}, "values": {"band_gap_eV": 0.5, "gap_type": "between opposite spins", "valence_top_at": "near k = (0.07, 0.33, 0.15)", "conduction_bottom_at": "near k = (0.6, 0, −0.5)", "least_direct_gap_eV": 0.94, "least_direct_gap_at": "Γ"}, "ground_state": {"method": "r²SCAN", "program": "dft", "energy_above_hull_meV_per_atom": 14, "band_gap_eV": 0.33, "magnetic_order": "ferromagnetic", "kind_of_order_is_decided_in_this_method": false}, "notes_on_the_results": {"notes": ["The valence top is in the minority spin, and the conduction bottom in the other.", "The remaining notes are on the crystal's structure and ground state.", "The magnetic order is undecided, since the lowest states are too close to rank with confidence.", "The gap depends on the order: in r²SCAN and on the same k-points, another state, with opposed spins and no net moment, has a gap that is 0.05 eV wider."]}, "run_times": {"this_property": ["HSE06 single point with band energies, 2 runs (11 atoms, 30 k-points, bands at 8 k-points, spin-polarised): 35 to 67 s each on 16 vCPUs.", "PBEsol+U single point, 6 runs (11 atoms, 12 k-points, spin-polarised): 10 to 14 s each on 4 vCPUs (Intel Xeon), summing to 69 s.", "PBEsol+U search for the lowest filling of the orbitals (11 atoms, 12 k-points, spin-polarised, light settings): 12 s on 4 vCPUs (Intel Xeon).", "Together these used 33 vCPU-minutes."]}}